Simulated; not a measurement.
{"formula": "LiMn3CrO8", "space_group": "R3m", "property": "effective masses", "method": {"name": "r²SCAN+U without spin–orbit coupling or phonons, as the bare bands' conductivity masses, averaged over each edge's carriers at 300 K", "program": "The DFT code and BoltzTraP2 26.3.1"}, "notes": ["A carrier's mass is the harmonic mean over directions.", "The distance to the next band is the least at one k-point, among the states within 0.1 eV of the edge.", "A density-of-states mass is that of one band with both spins which would hold as many carriers.", "The moments are held in their order, which a real crystal may have lost at 300 K. Another order, even of nearly the same energy, can halve or double a heavy mass.", "These masses can depend strongly on the U, and with the same U two codes differed by a quarter in one of our tests. Real carriers in such a crystal may hop as small polarons, which are left out.", "Coordinates of k are in the reciprocal axes of the conventional cell.", "The remaining notes are on the crystal's structure and ground state.", "In our tests on oxides, the gap in r²SCAN with a U missed measured ones by 0.5 eV on average, and was about as often too wide as too narrow.", "r²SCAN+U can choose the wrong magnetic order, or give one to a crystal that really has none."], "caution": "Some of these results are doubtful; see the notes after them.", "structure": {"cell": {"a": 5.724, "c": 14.335}, "sites": [["Li", "3a", 0, 0, 0], ["Mn", "9b", 0.1652, 0.8348, 0.4559], ["Cr", "3a", 0, 0, 0.6212], ["O", "3a", 0, 0, 0.3872], ["O", "3a", 0, 0, 0.8588], ["O", "9b", 0.1501, 0.8499, 0.7131], ["O", "9b", 0.1848, 0.8152, 0.1964]], "relaxed_in": "r²SCAN+U (U = 1.7 eV on Mn and 1 eV on Cr)", "starting_structure": "a calculated one from the Materials Project"}, "values": {"electron_mass_mₑ": 1.2, "electron_masses_by_direction_mₑ": {"in the ab plane": 1.3, "along c": 1.1}, "electron_density_of_states_mass_mₑ": 1.5, "effective_density_of_conduction_states_at_300_K_per_cm3": 4.7e+19, "conduction_bottom_at": "zone-boundary point k = (0, 0.5, 1)", "distance_to_the_next_conduction_band_of_its_spin_eV": 0.08, "distance_to_the_conduction_bottom_of_the_other_spin_eV": 0.21, "hole_mass_mₑ": 3.2, "hole_masses_by_direction_mₑ": {"in the ab plane": 3.6, "along c": 2.5}, "hole_density_of_states_mass_mₑ": 6.1, "effective_density_of_valence_states_at_300_K_per_cm3": 3.8e+20, "valence_top_at": "zone-boundary point k = (0, 0.5, 1)", "distance_to_the_next_valence_band_of_its_spin_eV": 0.04, "distance_to_the_valence_top_of_the_other_spin_eV": 1.28}, "ground_state": {"method": "r²SCAN+U", "program": "dft", "energy_above_hull_meV_per_atom": 25, "magnetic_order": "ferromagnetic"}, "notes_on_the_results": {"notes": ["HSE06 puts the conduction bottom in the other spin, so the electrons' masses may differ from these.", "The gap of these bands, 1.34 eV, is well under HSE06's, 2.57, but HSE06 can overstate the gaps of such compounds, so either may be the nearer.", "The remaining notes are on the crystal's structure and ground state.", "The gap depends on the magnetic order: on the k-points of the final runs in r²SCAN+U, an order with opposed spins at +2.5 meV per Mn or Cr atom has a gap about 0.5 eV wider than the given order's."], "on_the_method": {"known_error": "We have no test on magnets or on bands as narrow as its holes', whose masses depend strongly on the functional and the U, and whose real carriers often hop as small polarons."}}, "run_times": {"this_property": ["r²SCAN+U single point with band energies, 5 runs (13 atoms, 400 k-points, spin-polarised): from 9 s (bands at 44 k-points) to 83 s (bands at 320 k-points) on 16 vCPUs, summing to 4.8 min.", "BoltzTraP2, band interpolation and Boltzmann transport (13 atoms, 8 bands, 547 irreducible k-points): 6 s on 4 vCPUs (AMD EPYC).", "Together these used 77 vCPU-minutes."]}}